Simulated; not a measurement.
{"formula": "BeP2O6", "space_group": "C222_1", "property": "Pockels effect", "method": {"name": "r²SCAN perturbation theory for χ⁽²⁾, the Raman tensors, the Born charges and the vibrations at Γ, in a clamped cell at 0 K and at low optical frequency", "program": "The DFT code, with our own scripts for combining those by Veithen, Gonze and Ghosez's formula", "known_error": "In our tests of χ⁽²⁾, from which the electrons' part follows, on 17 crystals with gaps over 1.5 eV in r²SCAN, a main entry was typically 15% from the one measured with infrared light and at worst 3 times it, in NaNO₂, and small entries were far rougher."}, "notes": ["The electrons' response keeps r²SCAN's own gap, which is about 6.8 eV on its k-mesh, though a mesh can miss the band edges. The electrons' part of r doesn't rest on the vibrations, and is given for its own best directions.", "The remaining notes are on the crystal's structure and ground state.", "A real form can lie above another if it is made at high pressure or temperature. DFT can also misrank two forms, as r²SCAN puts rutile above anatase, and hcp Co above bcc.", "The gap in r²SCAN is typically 20 to 30% too narrow, by our tests."], "structure": {"cell": {"a": 10.16, "b": 9.907, "c": 9.063}, "sites": [["Be", "8c", 0.0948, 0.2391, 0.0432], ["P", "4a", 0.9123, 0, 0], ["P", "4b", 0, 0.4446, 0.25], ["P", "8c", 0.2332, 0.3778, 0.7899], ["O", "8c", 0.015, 0.1295, 0.5085], ["O", "8c", 0.0242, 0.3713, 0.1098], ["O", "8c", 0.1173, 0.4559, 0.7112], ["O", "8c", 0.1834, 0.2829, 0.9034], ["O", "8c", 0.1867, 0.0002, 0.3632], ["O", "8c", 0.1856, 0.1795, 0.1706]], "relaxed_in": "r²SCAN", "starting_structure": "a measured one from the Crystallography Open Database"}, "values": {"largest_r_pm_per_V": null, "largest_n3r_pm_per_V": null, "largest_n3r_over_the_permittivity_along_the_field_pm_per_V": null, "largest_electrons_part_pm_per_V": 0.23, "refractive_indices_for_light_polarised": {"along a": 1.527, "along b": 1.514, "along c": 1.509}}, "ground_state": {"method": "r²SCAN", "program": "dft", "energy_above_hull_meV_per_atom": 11, "magnetic_order": "none"}, "notes_on_the_results": {"notes": ["No r is given. A polar vibration, at 27i cm⁻¹, is too near zero to tell whether the crystal would distort, since for such a vibration a real frequency under 30 cm⁻¹ can't be told from an imaginary one. That vibration's kinetic energy is 73% O and 26% P.", "The remaining notes are on the crystal's structure and ground state.", "The crystal lies 11 meV per atom above another structure of this formula, a measured one (COD 1007017) in space group P2_1/c."]}, "run_times": {"this_property": ["r²SCAN DFPT Raman tensors and χ⁽²⁾ with their ground state (36 atoms, 18 k-points, further k-points of its own for the field's response): 89 s on 16 vCPUs (Intel Xeon).", "r²SCAN DFPT Γ-point phonons, permittivity and Born charges with their ground state (36 atoms, 32 k-points, further k-points of its own for the field's response): 93 s on 16 vCPUs (AMD EPYC).", "Together these used 49 vCPU-minutes."]}}